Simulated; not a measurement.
{"formula": "BN", "space_group": "F-43m", "property": "relaxed structure and ground state", "method": {"name": "LDA", "program": "dft", "in_general": "The crystal is relaxed with density functional theory in a plane-wave PAW code, using LDA, the local density approximation, with spin. DFT starts from a learned potential's guess (PET-MAD or PET-OMat) where that lies near the starting structure, and from the starting structure too where the guess goes far. A few collinear magnetic orders are tried wherever a moment survives, and the relaxation keeps the starting symmetry unless such an order lowers it. All this is at 0 K, for perfectly ordered crystals, without zero-point energy, spin–orbit coupling, a Hubbard U or long-range dispersion forces.", "caveats": ["Its PAW files were made for PBE, and in tests two programs' LDA formation energies typically differed by 0.01 eV per atom, and by 0.02 in oxides."]}, "structure": {"cell": {"a": 3.581}, "sites": [["B", "4a", 0, 0, 0], ["N", "4c", 0.25, 0.25, 0.25]], "relaxed_in": "LDA", "starting_structure": "a measured one from the Crystallography Open Database", "before_relaxation": {"space_group": "F-43m", "cell": {"a": 3.615}, "sites": [["B", "4a", 0, 0, 0], ["N", "4c", 0.25, 0.25, 0.25]]}}, "values": {"volume_Å3_per_atom": 5.74, "density_g_per_cm3": 3.59, "formation_energy_eV_per_atom": -1.56, "band_gap_eV": 4.39, "least_direct_gap_eV": 8.83, "magnetic_order": "none"}, "measured": ["Measured at an unlisted temperature: a = 3.615 Å (Wyckoff, Crystal Structures, volume 1, 1963; COD 9008834). That crystal was made under high pressure. The relaxed volume is 2.8% smaller."], "notes_on_the_results": {"notes": ["Relaxed BN: space group F-43m, 2 atoms in the primitive cell, 5.74 Å³ per atom, 3.59 g/cm³", "Neighbours: B has 4 N at 1.55 Å. N has 4 B at 1.55 Å.", "Formation energy: −1.560 eV per atom, from α-rhombohedral B (space group R-3m) and N₂ molecules.", "Magnetism: no moments survive from a start with parallel spins.", "Band gap (LDA): 4.39 eV, indirect, from Γ to X. The least direct gap is 8.83 eV, at Γ."]}, "run_times": {"this_calculation": ["LDA single point, 2 runs (2 atoms): 1 s (15×15×15 k-mesh) and 4 s (9×9×9 k-mesh, spin-polarised) on 4 vCPUs (Intel Xeon).", "LDA relaxation (2 atoms, 9×9×9 k-mesh, 5 steps): 5 s on 4 vCPUs (Intel Xeon).", "LDA single point with band energies, 2 runs (2 atoms, 9×9×9 k-mesh): 1 s (bands at 146 k-points) and 2 s (bands at 5 k-points) on 4 vCPUs (Intel Xeon).", "Together these used 52 vCPU-seconds."]}}